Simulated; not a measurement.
{"formula": "AuCrS2", "space_group": "R-3m", "property": "infrared spectrum", "method": {"name": "PBEsol+U (U = 2.8 eV on Cr), from the harmonic vibrations at Γ and the Born charges", "program": "dft", "known_error": "In our tests of r²SCAN on 200 measured infrared and Raman lines of 41 crystals, half of the frequencies were within 1.6% and nine in ten within 7%, soft ones worst, but no intensity was compared with a measurement; none of those tests was in PBEsol+U."}, "notes": ["By symmetry, the optical modes are A1g + Eg, seen in Raman spectra alone; and 2A2u + 2Eu, seen in infrared spectra alone.", "The lines are at their harmonic, transverse frequencies. Stability away from Γ wasn't calculated. Intensities are areas, averaged over directions and for a mole of the formula as it's written. A relative one has the largest as 100, and is null where symmetry forbids the line. Brackets give the direction of the field that is absorbed. Only the main shares of the kinetic energy are given. A line with no motion named may still stretch bonds.", "The values leave out spin–orbit coupling.", "The remaining notes are on the crystal's structure and ground state.", "With spin–orbit coupling a gap in r²SCAN is usually too narrow, so it needn't be nearer the real one than the gap without.", "r²SCAN can choose the wrong magnetic order, or give one to a crystal that really has none."], "caution": "The crystal's structure or ground state is in some doubt; see the notes after the results.", "values": {"infrared_active_lines": 4, "strongest_line_cm-1": 367, "its_intensity_km_per_mol": 336, "total_intensity_km_per_mol": 368, "highest_polar_longitudinal_frequency_cm-1": 435, "lines": [{"frequency_cm-1": 87, "symmetry": "Eu (⊥ c)", "relative_intensity": 1, "raman_active": false, "kinetic_energy": "Au 37%, Cr 34%, S 29%"}, {"frequency_cm-1": 228, "symmetry": "A2u (∥ c)", "relative_intensity": 0, "raman_active": false, "kinetic_energy": "Cr 60%, Au 32%"}, {"frequency_cm-1": 255, "symmetry": "Eg", "relative_intensity": null, "raman_active": true, "kinetic_energy": "S 100%"}, {"frequency_cm-1": 367, "symmetry": "Eu (⊥ c)", "relative_intensity": 100, "raman_active": false, "kinetic_energy": "S 50%, Cr 49%", "motion": "stretches Cr–S"}, {"frequency_cm-1": 422, "symmetry": "A1g", "relative_intensity": null, "raman_active": true, "kinetic_energy": "S 100%", "motion": "stretches Au–S"}, {"frequency_cm-1": 433, "symmetry": "A2u (∥ c)", "relative_intensity": 8, "raman_active": false, "kinetic_energy": "S 71%, Cr 23%", "motion": "stretches Cr–S and Au–S"}]}, "structure": {"cell": {"a": 3.539, "c": 21.336}, "sites": [["Au", "3a", 0, 0, 0], ["Cr", "3b", 0, 0, 0.5], ["S", "6c", 0, 0, 0.1077]], "relaxed_in": "r²SCAN", "starting_structure": "a measured one from the Crystallography Open Database"}, "ground_state": {"method": "r²SCAN", "program": "dft", "energy_above_hull_meV_per_atom": 0, "magnetic_order": "antiferromagnetic"}, "notes_on_the_results": {"notes": ["Perturbation theory here doesn't take r²SCAN with spin, so the crystal was relaxed again in PBEsol+U, with a U of 2.8 eV on Cr. These results are for that crystal, and the structure that is given is the one from which it began. The new cell is 1.6% smaller, and its gap on the k-mesh is 0.83 eV.", "The Born charges, as means over directions and each element's atoms, are 0.00 for Au, 1.78 for Cr and −0.89 for S.", "The remaining notes are on the crystal's structure and ground state.", "Without a U, the gap in r²SCAN of a compound with moments on an open d shell can be several times too narrow."]}, "run_times": {"this_property": ["PBEsol+U single point, 3 runs (8 atoms, spin-polarised): from 5 s (100 k-points) to 14 s (392 k-points) on 4 vCPUs (AMD EPYC), summing to 30 s.", "PBEsol+U relaxation (8 atoms, 128 k-points, spin-polarised, 4 steps): 17 s on 4 vCPUs (AMD EPYC).", "PBEsol+U single point with band energies, 3 runs (8 atoms, 242 k-points, spin-polarised): from 12 s (bands at 25 k-points) to 17 s (bands at 89 k-points) on 4 vCPUs (AMD EPYC), summing to 42 s.", "PBEsol+U DFPT Γ-point phonons, permittivity and Born charges with their ground state (8 atoms, 121 k-points, 864-point k-mesh for the field's response in a reduced basis, spin-polarised): 6.7 min on 32 vCPUs (AMD EPYC).", "Together these used 3.7 vCPU-hours."]}}